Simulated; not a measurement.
{"formula": "Bi2WO6", "space_group": "Pca2_1", "property": "point defect", "of": {"defect": "Sn on Bi's site", "site": ["Bi", "4a", 0.0228, 0.0768, 0]}, "method": {"name": "r²SCAN supercell at one k-point, searched from several starting structures in PBEsol, relaxed in VASP, given its energies by single points in our DFT code, corrected for its size, and set against HSE06's band edges", "program": "VASP 6.6.1 for the supercells' structures, with our DFT code for their energies, our DFT code for the band edges and the permittivity, and pydefect 0.10.1 for the correction", "known_error": "Twenty donors' levels were 0.15 eV from measured ones on average, but the seven deeper than 0.1 eV were 0.4 off and the worst 1.4; formation energies were 0.5 eV off for Schottky and Frenkel pairs, nearly all in halides, and a like calculation of neutral oxygen vacancies was 0.8 eV off. All those tests but the oxygen vacancies' had VASP's energies for the supercells, and not our DFT code's. The cells weren't relaxed again in our DFT code, which would usually change the energies only slightly. A capture's relaxation and emission peak are more sensitive to that."}, "notes": ["Charges from +1 to −1 were calculated, in a supercell of 144 atoms whose images lie 11.0 Å apart. There, at one mean-value k-point, away from Γ, VASP relaxed nine defect structures with PBEsol, and then, with r²SCAN, the best at each charge that the defect held. A relaxation stops, often at its first step in the second functional, once it is predicted to gain under 4 meV more in the first or 8 meV in the second, and that gain is counted. One that runs out of steps may have up to 50 meV left. The size correction (after Kumagai and Oba) uses a static permittivity of 34 to 49 by axis. Of two sites it is on the one that is lowest at a charge of −1, by 0.01 eV in PBEsol. Its other charges were started only there, and on another site its levels may differ.", "Only the nearest neighbours are listed, so longer bonds may be left out. In such a compound of Bi and W, HSE06's gap may be too wide as well as too narrow, and the levels' depths err with it. The edges' error also passes into the formation energies of charged states, and of those with a shallow or localised carrier."], "structure": {"cell": {"a": 5.48, "b": 16.569, "c": 5.5}, "sites": [["Bi", "4a", 0.0228, 0.0768, 0], ["Bi", "4a", 0.0242, 0.5768, 0.4917], ["W", "4a", -0.0042, 0.7503, 0.0297], ["O", "4a", 0.0701, 0.1422, 0.6092], ["O", "4a", 0.0755, 0.643, 0.0977], ["O", "4a", 0.2149, 0.7694, 0.7952], ["O", "4a", 0.2283, 0.2688, 0.8498], ["O", "4a", 0.2356, 1.0003, 0.2863], ["O", "4a", 0.2352, 0.5005, 0.7766]], "relaxed_in": "r²SCAN", "starting_structure": "a measured one from the Crystallography Open Database"}, "values": {"host_band_gap_eV": 3.35, "stable_charges": [1, -1], "transition_levels": [{"charges": "+1/-1", "above_valence_band_eV": 2.38, "below_conduction_band_eV": 0.97}], "formation_energy_with_fermi_level_at_valence_band_top_eV": {"+1": -1.19, "0": 1.34, "-1": 3.57}, "formation_energy_with_fermi_level_in_mid_gap_eV": 0.48, "growth_for_these_energies": {"favours_the_defect": "most", "chemical_potentials_from_elements_at_0_K_eV": {"Sn": -0.75, "Bi": 0.0}, "in_equilibrium_with": ["elemental Bi", "solid Bi₂W₂O₉ from the Materials Project", "solid SnO₂ from the Materials Project"]}, "capture_of_a_carrier": {"charge_before": -1, "captures": "hole", "zero_phonon_line_eV": 2.22, "relaxation_energy_eV": 1.02, "mean_phonon_energy_meV": 48, "huang_rhys_factor": 21.4, "classical_barrier_to_nonradiative_capture_eV": 0.35, "emission_peak_if_radiative_eV": 1.2, "emission_width_at_300_K_eV": 0.61}}, "ground_state": {"method": "r²SCAN", "program": "our DFT code", "energy_above_hull_meV_per_atom": 0, "magnetic_order": "none"}, "notes_on_the_results": {"notes": ["Aligned by the mean electrostatic potential, HSE06's valence-band top lies 0.54 eV below r²SCAN's, and its conduction-band bottom 0.33 eV above r²SCAN's, whose gap is 2.48 eV with the supercell's settings. These values leave out spin–orbit coupling, which narrows the ground state's gap by 0.03 eV. Unless it is said below, a deep level stays put while those edges move, so its depth changes by that edge's shift.", "The formation energies and levels are from single points in our DFT code with r²SCAN, at the same k-point, on the structures that VASP relaxed: the perfect cell's and the defect's at charges of +1, 0 and −1. The elements' energies are our DFT code's too, as the chemical potentials are. The structures, the spins, the orbitals that decide which states count and the relaxation that follows a capture are VASP's. So are r²SCAN's own gap and band edges above, and the energy by which the perfect crystal traps a carrier, which therefore compares only roughly with the energies here.", "The level (+1/−1) takes more than one electron at once (negative U), and there the charge 0 lies 0.16 eV higher.", "At a charge of −1, it has 6 O at 2.22 to 2.64 Å, where Bi had 6 O at 2.18 to 2.57 Å. At a charge of +1, it has 6 O at 2.04 to 2.24 Å, where Bi had 6 O at 2.18 to 2.57 Å, and lies 0.3 Å off the site.", "At a charge of −1 the defect can capture a hole from the valence-band top, which frees 2.22 eV. The atoms then move, by 4.5 amu^½ Å in mass-weighted distance, and give 1.02 eV to phonons, so the emission peaks at 1.20 eV. Of that relaxation, 0.22 eV is the correction for the cell's size, mostly for the ions' polarisation beyond it. The motion and its forces are only those within the cell. By the forces that set off that motion, the phonons' mean energy is 48 meV, and so the Huang–Rhys factor is 21. That makes the band 0.52 eV wide at half its height in the cold, and 0.61 eV at 300 K. The two states' parabolas cross 0.35 eV up, which is the classical barrier to capture without light. Any error in HSE06's gap passes into these energies. This capture is at the level (0/−1), 2.22 eV above the valence-band top and 1.13 eV below the conduction-band bottom. That isn't among the levels above, since the state at a charge of 0 misses being stable by 0.16 eV where it comes nearest. In that state, with one unpaired electron and 47% of the atoms' spin on one Sn, it has 6 O at 2.08 to 2.53 Å, where Bi had 6 O at 2.18 to 2.57 Å. Stiff modes rule the phonons' mean energy, so the Huang–Rhys factor is a lower bound. The hole is taken from its band's edge, though by this method it first traps itself in this crystal, by 0.32 eV, which would lower the zero-phonon line by as much. In our tests in GaN, this method's emission peaks were 0.15 to 0.9 eV too low.", "O₂ is taken as no richer than at 1000 K and 1 bar, and all else is at 0 K. With the Fermi level less than 1.19 eV above the valence-band top its energy is below zero, so it would form until it had pushed the Fermi level back.", "The remaining notes are on the crystal's structure and ground state.", "Without spin–orbit coupling, a wide gap in r²SCAN of an oxide of Bi is typically within about 10% of the measured edge of absorption."]}, "run_times": {"this_property": ["Our DFT code, r²SCAN single point, 5 runs: from 54 s (36 atoms, 18 k-points) to 7.0 min (144 atoms, 1 k-point, spin-polarised) on 4 vCPUs (Intel Xeon), summing to 16 min.", "Our DFT code, HSE06 single point with band energies (36 atoms, 18 k-points, bands at 1 k-point): 3.6 min on 16 vCPUs (AMD EPYC).", "Our DFT code, r²SCAN single point with band energies (36 atoms, 36 k-points, bands at 4 k-points): 41 s on 4 vCPUs (AMD EPYC).", "Our DFT code, r²SCAN DFPT Γ-point phonons, permittivity and Born charges with their ground state (36 atoms, 32 k-points, further k-points of its own for the field's response): 10 s on one H100 GPU.", "pydefect, finite-size charge corrections, 9 runs: 2 to 4 s each on 4 vCPUs (Intel Xeon), summing to 25 s.", "Its runs, timed or not, include those on the perfect crystal, and any on an element, but not those behind its hull of competing phases."]}}